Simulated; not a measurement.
{"formula": "MnCuZn2", "space_group": "Fm-3m", "property": "Bader charges", "method": {"name": "r²SCAN, with Bader's analysis of the density", "program": "our DFT code", "known_error": "In our tests on over 100 crystals, our DFT code's and VASP's mean charges of an element differed by 0.01 e in the median, and by about 0.3 e at most, in perchlorates, where our DFT code's match a calculation with all the electrons."}, "notes": ["A Bader charge is not an oxidation state: in a salt it's usually smaller, and in an alloy it also counts how the atoms share the space.", "Our own script averages the atoms' charges, and gives any maximum of the density on a bond between two like atoms of a non-metal or metalloid to those atoms.", "Electrons between the atoms, as in an electride, count as an atom's unless the density has a maximum there.", "The remaining notes are on the crystal's structure and ground state.", "r²SCAN can give a metal moments that are too large, or that the real one lacks, and can choose the wrong order."], "structure": {"cell": {"a": 5.962}, "sites": [["Mn", "4a", 0, 0, 0], ["Cu", "4b", 0.5, 0.5, 0.5], ["Zn", "8c", 0.25, 0.25, 0.25]], "relaxed_in": "r²SCAN", "starting_structure": "a calculated one from the Open Quantum Materials Database"}, "values": {"mean_charges_e": {"Mn": 0.51, "Cu": -0.28, "Zn": -0.12}, "mean_basin_volumes_Å3": {"Mn": 12.3, "Cu": 13.5, "Zn": 13.6}}, "ground_state": {"method": "r²SCAN", "program": "our DFT code", "energy_above_hull_meV_per_atom": 28, "magnetic_order": "ferromagnetic"}, "run_times": {"this_property": ["Our DFT code, r²SCAN single point with Bader charges (4 atoms, 16×16×16 k-mesh, spin-polarised): 43 s on 4 vCPUs (AMD EPYC)."]}}